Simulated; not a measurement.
{"formula": "LaSc2Pd9", "space_group": "P4/mmm", "property": "Bader charges", "method": {"name": "r²SCAN, with Bader's analysis of the density", "program": "our DFT code", "known_error": "In our tests on over 100 crystals, our DFT code's and VASP's mean charges of an element differed by 0.01 e in the median, and by about 0.3 e at most, in perchlorates, where our DFT code's match a calculation with all the electrons."}, "notes": ["Sites are numbered by element in the order of the structure's list, and are given only where an element's atoms differ by 0.05 e or more.", "A Bader charge is not an oxidation state: in a salt it's usually smaller, and in an alloy it also counts how the atoms share the space.", "Our own script averages the atoms' charges, and gives any maximum of the density on a bond between two like atoms of a non-metal or metalloid to those atoms.", "Electrons between the atoms, as in an electride, count as an atom's unless the density has a maximum there."], "values": {"mean_charges_e": {"La": 1.44, "Sc": 1.67, "Pd": -0.53}, "charges_of_unlike_sites_e": {"Pd1": -0.51, "Pd2": -0.59, "Pd3": -0.51, "Pd4": -0.52}, "mean_basin_volumes_Å3": {"La": 17.8, "Sc": 10.0, "Pd": 18.0}}, "structure": {"cell": {"a": 4.068, "c": 12.06}, "sites": [["La", "1a", 0, 0, 0], ["Sc", "2g", 0, 0, 0.3412], ["Pd", "1c", 0.5, 0.5, 0], ["Pd", "2e", 0, 0.5, 0.5], ["Pd", "2h", 0.5, 0.5, 0.3391], ["Pd", "4i", 0, 0.5, 0.1808]], "relaxed_in": "r²SCAN", "starting_structure": "a calculated one from the Alexandria database"}, "ground_state": {"method": "r²SCAN", "program": "our DFT code", "energy_above_hull_meV_per_atom": 11, "magnetic_order": "none"}, "run_times": {"this_property": ["Our DFT code, r²SCAN single point with Bader charges (12 atoms, 432 k-points): 33 s on 4 vCPUs (AMD EPYC)."]}}